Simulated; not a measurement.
{"formula": "VO2", "space_group": "P2_1/c", "property": "magnetocrystalline anisotropy and orbital moments", "method": {"name": "r²SCAN with spin–orbit coupling, by second variation with a local stand-in for r²SCAN's exchange–correlation kernel in the spins' response", "program": "dft", "known_error": "On insulators with first-row d³ or high-spin d⁵ ions in our tests, it missed the measured anisotropy by up to 0.35 meV per magnetic atom."}, "notes": ["The finest k-mesh has 1,344 points, with 140 empty bands and a smearing of 0.1 eV.", "An element's sites are numbered as they come in the structure.", "The remaining notes are on the crystal's structure and ground state.", "A crystal with this formula and space group has been made, but this one began from another, predicted structure, and needn't have the same arrangement of atoms.", "r²SCAN+U can choose the wrong magnetic order, or give one to a crystal that really has none.", "A U can give moments to a compound with one d electron that really has none, as it does the metal SrVO₃, and VO₂, whose ions really pair."], "caution": "Some of these results are doubtful; see the notes after them.", "values": {"anisotropy_constant_MJ_per_m3": null}, "structure": {"cell": {"a": 5.386, "b": 5.062, "c": 9.061, "beta": 90.24}, "sites": [["V", "4e", 0.0936, 0.1467, 0.1247], ["V", "4e", 0.394, 0.6305, 0.1325], ["O", "4e", 0.1115, 0.0384, 0.7302], ["O", "4e", 0.1457, 0.6876, 0.5033], ["O", "4e", 0.3475, 0.1701, 0.5133], ["O", "4e", 0.389, 0.546, 0.7246]], "relaxed_in": "r²SCAN+U (U = 1 eV on V)", "starting_structure": "a calculated one from the Materials Project"}, "ground_state": {"method": "r²SCAN+U", "program": "dft", "energy_above_hull_meV_per_atom": 25, "magnetic_order": "ferromagnetic"}, "notes_on_the_results": {"notes": ["None of the figures below is given as a value, since r²SCAN loses the gap that the crystal has in its ground state.", "Spin–orbit coupling is added to the collinear state by second variation. In r²SCAN the spin moments within atomic spheres are V1 0.81, V2 0.86, O1 −0.04, O2 −0.08, O3 −0.07, O4 −0.08 μB. This calculation leaves out the U, so its moments and gap differ from the ground state's. The net spin moment gives μ₀M = 0.38 T.", "The easiest direction comes out as [1 0 −0.77]. Spins along b cost 0.0038 meV per magnetic atom more, and along [1 0 0.46], the hardest, 0.0058. The barrier between the first two is K = 0.0200 MJ/m³, to within about 0.0008 from the k-points and their smearing.", "Orbital moments within atomic spheres, in second variation, with the spins along [1 0 −0.77] and then along b, and positive where parallel to the atom's spin: V1 −0.015 and −0.017; V2 −0.020 and −0.022 μB.", "The remaining notes are on the crystal's structure and ground state.", "The crystal lies 25 meV per atom above another structure of this formula, one from our own calculations in space group P2_1/c too but with its atoms arranged differently.", "Another structure of this formula, a measured one (COD 3000344) in space group P2_1/c too but with its atoms arranged differently, lies 16 meV per atom below the crystal."]}, "run_times": {"this_property": ["r²SCAN single point with force-theorem magnetic anisotropy, 3 runs (24 atoms, spin-polarised): from 47 s (64 k-points) to 5.5 min (168 k-points, 1,344-point k-mesh for the non-self-consistent bands) on 16 vCPUs (AMD EPYC), summing to 7.6 min.", "pymatgen, Ewald sums of magnetic dipoles: 1 s on 4 vCPUs (Intel Xeon).", "Together these used 2.0 vCPU-hours."]}}